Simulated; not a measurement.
{"formula": "LaY2Mg3Ir2Pt", "space_group": "Amm2", "property": "Bader charges", "method": {"name": "r²SCAN, with Bader's analysis of the density", "program": "our DFT code", "known_error": "In our tests on over 100 crystals, our DFT code's and VASP's mean charges of an element differed by 0.01 e in the median, and by about 0.3 e at most, in perchlorates, where our DFT code's match a calculation with all the electrons."}, "notes": ["A Bader charge is not an oxidation state: in a salt it's usually smaller, and in an alloy it also counts how the atoms share the space.", "Our own script averages the atoms' charges, and gives any maximum of the density on a bond between two like atoms of a non-metal or metalloid to those atoms.", "Electrons between the atoms, as in an electride, count as an atom's unless the density has a maximum there.", "The values leave out spin–orbit coupling."], "values": {"mean_charges_e": {"La": 1.3, "Y": 1.65, "Mg": 1.45, "Ir": -2.78, "Pt": -3.37}, "mean_basin_volumes_Å3": {"La": 22.1, "Y": 16.2, "Mg": 7.0, "Ir": 37.1, "Pt": 42.1}}, "structure": {"cell": {"a": 4.056, "b": 12.721, "c": 7.435}, "sites": [["La", "2a", 0, 0, 0], ["Y", "4d", 0, 0.2072, 0.3723], ["Mg", "2b", 0.5, 0, 0.3398], ["Mg", "4e", 0.5, 0.1244, 0.6968], ["Ir", "4e", 0.5, 0.1691, 0.0766], ["Pt", "2a", 0, 0, 0.5714]], "relaxed_in": "r²SCAN", "starting_structure": "a calculated one from the Open Quantum Materials Database"}, "ground_state": {"method": "r²SCAN", "program": "our DFT code", "energy_above_hull_meV_per_atom": 1, "magnetic_order": "none"}, "run_times": {"this_property": ["Our DFT code, r²SCAN single point with Bader charges (9 atoms, 480 k-points): 41 s on 4 vCPUs (AMD EPYC)."]}}